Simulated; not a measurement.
{"formula": "Ag3InTiS4", "space_group": "P-43m", "property": "relaxed structure and formation energy", "method": {"name": "r²SCAN+rVV10", "program": "dft"}, "notes": ["A learned potential took the relaxation's first steps, and DFT finished it. No distortion of lower symmetry was looked for, except any that an order of spins or orbitals brings, so the crystal may be unstable against one.", "The hull is built from a list of measured and predicted phases of these elements, in the same method. Most of those were relaxed by a learned potential and then loosely by DFT, which in a few left the potential's cell as it was.", "In our tests the cohesive energies of 22 transition metals missed by 0.4 eV per atom on average, and a compound carries its elements' errors in proportion.", "Our list of phases has no other structure of this formula, so none was compared.", "r²SCAN+rVV10 puts Cu's and Ag's filled d levels too high, so such a compound's gap is typically 0.6 to 1.1 eV too narrow, and can close."], "caution": "Some of these results are doubtful; see the notes after them.", "structure": {"cell": {"a": 6.078}, "sites": [["Ag", "3c", 0, 0.5, 0.5], ["In", "1a", 0, 0, 0], ["Ti", "1b", 0.5, 0.5, 0.5], ["S", "4e", 0.2812, 0.2812, 0.2812]], "relaxed_in": "r²SCAN+rVV10", "before_relaxation": {"source": "a calculated one from the Open Quantum Materials Database", "space_group": "P-43m", "cell": {"a": 6.152}, "sites": [["Ag", "3c", 0, 0.5, 0.5], ["In", "1a", 0, 0, 0], ["Ti", "1b", 0.5, 0.5, 0.5], ["S", "4e", 0.2823, 0.2823, 0.2823]]}}, "values": {"formation_energy_eV_per_atom": -0.579, "energy_above_hull_meV_per_atom": 172, "cohesive_energy_eV_per_atom": 3.84, "band_gap_eV": 1.66, "gap_is_direct": false, "least_direct_gap_eV": 2.15, "density_g_per_cm3": 4.54, "volume_Å3_per_atom": 24.95, "magnetic_order": "none", "dimensions_of_bonding": 3, "is_polar": false, "nearest_neighbours_Å": {"Ti–S": 2.3, "Ag–S": 2.54, "In–S": 2.96}, "neighbours": {"Ag": "4 S at 2.54 Å and 2 Ti at 3.04 Å [AgS₄ tetrahedron, angles 95 to 117°]", "In": "4 S at 2.96 Å [InS₄ tetrahedron]", "Ti": "4 S at 2.30 Å and 6 Ag at 3.04 Å [TiS₄ tetrahedron]", "S": "1 Ti at 2.30 Å, 3 Ag at 2.54 Å and 1 In at 2.96 Å"}, "lowest_mixture_of_other_formulas": [{"formula": "AgInS2", "space_group": "I-42d", "share_of_atoms": 0.444, "formation_energy_eV_per_atom": -0.554, "structure_is_from": "the Materials Project"}, {"formula": "TiS2", "space_group": "P-3m1", "share_of_atoms": 0.333, "formation_energy_eV_per_atom": -1.515, "structure_is_from": "the Materials Project"}, {"formula": "Ag", "share_of_atoms": 0.222}], "energy_above_that_mixture_meV_per_atom": 172}, "notes_on_the_results": {"notes": ["In a separate calculation of its elastic constants at 0 K, a strain lowered the structure's energy, so it came out mechanically unstable. These values are for it undistorted.", "Through its 4 S, Ag shares edges with 2 Ti, and corners with 8 Ag (Ag–S–Ag 115°) and 4 In. Through its 4 S, In shares corners with 12 Ag and 4 Ti. Through its 4 S, Ti shares edges with 6 Ag, and corners with 4 In.", "The formation energy is relative to fcc Ag, fcc In, ω-Ti (lower in r²SCAN+rVV10 than its usual form) and orthorhombic S₈.", "No moments survive from a start with parallel spins.", "The band gap is indirect, from R to X. The least direct gap lies at X."], "on_the_method": {"known_error": "On compounds with a large volume per atom in our tests, it missed measured formation enthalpies by 0.06 eV per atom and volumes by 1.7% on average. Its competing phases and elements may have used any of our builds. Put on one zero, their energies agreed within 0.13 meV per atom in nine of ten, but about one magnetic run in fifty ended in another state."}}, "run_times": {"relaxation_and_ground_state": ["The learned potential PET-MAD, first guess at the structure, which DFT may not use (9 atoms): 13 s on 4 vCPUs (AMD EPYC).", "r²SCAN+rVV10 single point (9 atoms, 54 k-points, spin-polarised): 14 s on 4 vCPUs (AMD EPYC).", "r²SCAN+rVV10 relaxation (9 atoms, 54 k-points, 5 steps): 16 s on 4 vCPUs (AMD EPYC).", "r²SCAN+rVV10 relaxation (9 atoms, 256 k-points, 2 steps): 4 s on 16 vCPUs (AMD EPYC).", "r²SCAN+rVV10 single point with band energies, 2 runs (9 atoms, 54 k-points): 10 s (bands at 13 k-points) and 11 s (bands at 19 k-points) on 4 vCPUs (AMD EPYC).", "Together these used 5.3 vCPU-minutes."]}}